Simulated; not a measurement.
{"formula": "Ba2Mg3AgGe4", "space_group": "P-4m2", "property": "vacancy", "of": {"defect": "Mg vacancy", "site": ["Mg", "2g", 0, 0.5, 0.629], "charge": 0}, "method": {"name": "r²SCAN supercell, relaxed in a fixed cell", "program": "dft", "known_error": "In 25 pure metals the vacancy's energy was 0.3 eV from the measured one on average and up to 1.1 eV off; no alloy or metallic compound was checked, and of magnetic compounds only two oxides, whose O vacancies were 0.3 and 0.9 eV too high."}, "notes": ["It is in a supercell of 50 atoms that repeats every 10.4 Å.", "In the compound the chemical potential of Mg is at most its element's, and wherever it is lower, the vacancy costs less by as much.", "An element's sites are numbered in the order in which the structure lists them."], "values": {"formation_energy_with_its_atom_put_in_its_element_eV": 0.87, "the_same_with_no_atom_moved_eV": 1.62, "element_as": "hcp Mg (space group P6_3/mmc)", "change_of_net_moment_muB": 0.0}, "structure": {"cell": {"a": 4.664, "c": 11.193}, "sites": [["Ba", "2g", 0, 0.5, 0.2477], ["Mg", "1a", 0, 0, 0], ["Mg", "2g", 0, 0.5, 0.629], ["Ag", "1b", 0.5, 0.5, 0], ["Ge", "1c", 0.5, 0.5, 0.5], ["Ge", "1d", 0, 0, 0.5], ["Ge", "2g", 0, 0.5, 0.8704]], "relaxed_in": "r²SCAN", "starting_structure": "a calculated one from the Alexandria database"}, "ground_state": {"method": "r²SCAN", "program": "dft", "energy_above_hull_meV_per_atom": 88, "magnetic_order": "none"}, "notes_on_the_results": {"notes": ["Of the sites that DFT relaxed, the cheapest is Mg2. The energy with no atom moved is rough, since it adds the gain by relaxing as found on the relaxation's coarser k-points.", "Relaxing moves the nearest atoms: 5 Ge by between 0.71 Å inwards and 0.23 Å outwards. The distances that shorten by 0.4 Å or more, to under 3.6 Å, are 3 Ge–Ge from 3.30 to 2.61 Å, 4 Ge–Ge from 3.30 to 2.74 Å and 1 Ge–Ge from 4.66 to 3.54 Å.", "The final run's finer k-points raised the vacancy's energy by 0.09 eV, which is included. The vacancy is set against the supercell relaxed without it, which lies 0.07 eV under the undistorted crystal. A learned potential (PET-OMat) gave DFT its first guess. It finds the crystal itself ready to distort, as DFT does, so it didn't look for other minima, and one may be lower. From the undistorted crystal, DFT reached the same energy. A further site was relaxed only with that potential, which puts Mg1 higher, though it can misrank them."]}, "run_times": {"this_property": ["The learned potential PET-OMat, relaxations of a supercell with a vacancy (49 atoms, 2 defect positions): 34 s on 16 vCPUs (AMD EPYC).", "r²SCAN relaxation in a fixed cell, 3 runs (18 k-points): from 49 s (49 atoms, 8 steps) to 88 s (49 atoms, 7 steps) on 16 vCPUs, summing to 3.6 min.", "r²SCAN single point, 7 runs: from 44 s (49 atoms, 18 k-points) to 11 min (50 atoms, 144 k-points) on 16 vCPUs, summing to 28 min.", "r²SCAN single point, 2 runs (10 atoms): 23 s (90 k-points) and 2.3 min (720 k-points) on 4 vCPUs (AMD EPYC).", "Together these used 8.7 vCPU-hours.", "Its runs, timed or not, include those on the perfect crystal, but not any shared ones behind its element's energy."]}}